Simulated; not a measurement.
{"material": "NbC on Ge(001)", "family": "metallic compounds on silicon and germanium", "design": {"semiconductor": "Ge", "face": "(001)", "contact": "NbC"}, "name": "NbC on Ge(001)", "semiconductor": "Ge", "semiconductor_face": "(001)", "contact": "NbC", "contact_structure": "rock salt", "contact_space_group": "Fm-3m", "spin": "none, so any magnetic order is left out", "terminating_element": null, "segregated_element": null, "method": "Periodic cells of alternating semiconductor and contact, each with two interfaces and its own orientation of the contact, which takes the strain. The learned potential PET-MAD chose each cell's endings and arrangement. Our DFT code then relaxed all but the semiconductor's middle in r²SCAN (PAW, 480 eV). A barrier joins r²SCAN's Fermi level to the bulk's HSE06 band edges through the electrostatic potential in that middle, with spin–orbit coupling in the valence edge. It and the interface energy are means of the cell's two interfaces. The interface energy is against the bulk semiconductor and the strained contact, whose strain energy is the learned potential's, at the chemical potentials given, which are in the middle of any range that is left free, and against the pure element for any added atoms. That with no reservoir has each cell at the potentials that favour it least, of those that the two crystals allow. A relaxation has settled once its forces are under 0.12 eV/Å and the next step promises under 0.03 eV, or once they are under 0.35 eV/Å and two steps have gained under 0.03 eV.", "check_against_measurements": {"summary": "This method failed its comparison with measurements on such contacts. Against published barriers of 12 compound contacts on Si and Ge, half of them sputtered nitrides and most with one reading, it was 0.30 eV off (root mean square). The difference between two contacts was 0.36 eV off, which is worse than the 0.26 eV of predicting none, and had the right sign in only 7 of 18 pairs that differ by 0.2 eV or more. Three of the nitrides, including the worst miss, had an amorphous layer at the interface, which the calculation lacks, but it fails without them too. SiGe and interface energies are unchecked. So these values are this method's, and aren't known to be a real contact's.", "properties": {}}, "known_limit": "In the comparison with measurements, six of the seven contacts on Ge whose electron barriers were calculated under 0.35 eV measure 0.49 to 0.60 eV. So a low calculated electron barrier on Ge, or a high one for holes, is probably not a real contact's.", "notes": ["every interface is clean and at 0 K; the search lets the outer 3 to 4 Å of each crystal mix, which for a reactive metal can take up most or all of the contact, as that may be only 11 Å thick", "the search is short and can miss the lowest arrangement, and the barriers have no image lowering or band bending", "the k-mesh is shifted to leave out the zone's centre, so states at a band's very edge aren't sampled; a negative barrier means that the Fermi level lies in the band, and its size is rough", "VASP supplied the band edges' small steps from the k-mesh to the true extrema, and the spin–orbit shift"], "caution": "Some of these results are doubtful; see the notes after them.", "electron_barrier_eV": 0.57, "hole_barrier_eV": 0.08, "hse06_band_gap_eV": 0.65, "interface_energy_J_per_m2": 1.1, "interface_energy_with_no_reservoir_J_per_m2": 1.81, "values_are": "means over the cells", "cells_without_a_result": 0, "barrier_standard_error_eV": 0.08, "barrier_standard_error_is": "from the 0.14 eV by which such a contact's cells usually scatter", "chemical_potentials_against_the_elements_eV": {"Ge": 0.0, "Nb": -0.69, "C": -0.69}, "cells": [{"contact_face": "(111)", "contact_strains_percent": [3.4, -0.5], "area_angstrom2": 80.5, "formula": "C45Ge77Nb55", "electron_barrier_eV": 0.6, "hole_barrier_eV": 0.06, "interface_energy_J_per_m2": 1.02, "rough_electron_barriers_at_the_semiconductors_upper_and_lower_faces_from_the_field_in_its_middle_eV": [0.7, 0.49], "depth_of_the_deepest_atom_whose_bonding_differs_from_the_bulks_angstrom": 4.2, "k_mesh": [6, 2, 1], "largest_force_eV_per_angstrom": 0.16, "relaxation_settled": false, "thickest_mixed_layer_angstrom": 0.6, "contact_atoms": 100, "contact_atoms_over_3.6_angstrom_from_the_semiconductors": 77, "structure_from_the_learned_potential": {"lattice_angstrom": [[4.013, 4.013, 0.0], [-12.04, 8.027, 0.0], [-2.622, 1.361, 36.301]], "species": ["Nb", "Nb", "Nb", "Nb", "Nb", "Nb", "Nb", "Nb", "Nb", "C", "C", "C", "C", "C", "C", "C", "C", "C", "Nb", "Nb", "Nb", "Nb", "Nb", "Nb", "Nb", "Nb", "Nb", "Ge", "Ge", "Ge", "Ge", "Ge", "Ge", "Ge", "Ge", "Nb", "Ge", "Ge", "Ge", "Ge", "Ge", "Ge", "Ge", "Ge", "Ge", "Ge", "Ge", "Ge", "Ge", "Ge", "Ge", "Ge", "Ge", "Ge", "Ge", "Ge", "Ge", "Ge", "Ge", "Ge", "Ge", "Ge", "Ge", "Ge", "Ge", "Ge", "Ge", "Ge", "Ge", "Ge", "Ge", "Ge", "Ge", "Ge", "Ge", "Ge", "Ge", "Ge", "Ge", "Ge", "Ge", "Ge", "Ge", "Ge", "Ge", "Ge", "Ge", "Ge", "Ge", "Ge", "Ge", "Ge", "Ge", "Ge", "Ge", "Ge", "Ge", "Ge", "Ge", "Ge", "Ge", "Ge", "Ge", "Ge", "Ge", "Nb", "Nb", "Nb", "Nb", "Nb", "Nb", "Nb", "Nb", "Nb", "C", "C", "C", "C", "C", "C", "C", "C", "C", "Nb", "Nb", "Nb", "Nb", "Nb", "Nb", "Nb", "Nb", "Nb", "C", "C", "C", "C", "C", "C", "C", "C", "C", "Nb", "Nb", "Nb", "Nb", "Nb", "Nb", "Nb", "Nb", "Nb", "C", "C", "C", "C", "C", "C", "C", "C", "C", "Nb", "Nb", "Nb", "Nb", "Nb", "Nb", "Nb", "Nb", "Nb", "C", "C", "C", "C", "C", "C", "C", "C", "C"], "cartesian_positions_angstrom": [[-1.516, 1.02, -14.984], [-0.655, 4.12, -14.985], [-3.797, 3.259, -14.973], [-7.346, 10.813, -14.95], [-2.914, 6.393, -14.945], [-8.246, 7.667, -14.924], [-5.084, 8.609, -14.925], [1.555, 1.856, -14.941], [-6.028, 5.459, -14.909], [1.126, 3.669, -13.71], [-1.973, 2.792, -13.696], [-1.118, 5.944, -13.687], [-6.415, 7.246, -13.63], [-8.725, 9.458, -13.63], [-9.56, 6.383, -13.605], [-4.254, 5.041, -13.625], [0.267, 0.546, -13.62], [-3.32, 8.164, -13.576], [-2.423, 4.577, -12.589], [-6.915, 9.03, -12.545], [0.687, 5.458, -12.59], [2.894, 3.272, -12.553], [-4.631, 6.826, -12.458], [-0.194, 2.356, -12.498], [-5.526, 3.672, -12.487], [-10.004, 8.123, -12.452], [-7.751, 5.968, -12.421], [-0.66, 4.14, -10.618], [-1.652, 1.246, -10.5], [-3.708, 3.002, -10.477], [-7.784, 10.442, -10.405], [-5.277, 9.268, -10.353], [-2.979, 6.178, -10.308], [-5.914, 5.825, -10.226], [1.588, 2.11, -10.259], [-7.898, 7.774, -9.991], [-10.346, 7.922, -9.013], [-1.978, 7.912, -8.705], [-2.271, 4.203, -8.719], [1.902, 3.933, -8.478], [-5.798, 7.778, -8.428], [-8.061, 8.032, -7.251], [-8.032, 12.03, -7.156], [-0.177, 4.06, -7.131], [-3.84, 8.018, -7.034], [-4.105, 4.02, -7.053], [-0.008, 2.025, -5.718], [-8.031, 6.077, -5.713], [-8.015, 10.009, -5.737], [-0.002, 6.014, -5.665], [-4.009, 6.019, -5.642], [-6.02, 10.033, -4.257], [-2.007, 6.02, -4.257], [-6.02, 6.02, -4.257], [2.007, 2.007, -4.257], [-2.007, 2.007, -4.257], [-10.033, 8.027, -2.838], [-2.007, 8.027, -2.838], [-6.02, 8.027, -2.838], [2.007, 4.013, -2.838], [-2.007, 4.013, -2.838], [-4.013, 8.027, -1.419], [0.0, 4.013, -1.419], [-4.013, 4.013, -1.419], [-8.027, 8.027, -1.419], [4.013, 4.013, -1.419], [-8.027, 6.02, 0.0], [0.0, 6.02, 0.0], [-4.013, 6.02, 0.0], [-8.027, 10.033, 0.0], [0.0, 2.007, 0.0], [-2.007, 6.02, 1.419], [2.007, 2.007, 1.419], [-2.007, 2.007, 1.419], [-6.02, 6.02, 1.419], [-6.02, 10.033, 1.419], [-2.007, 8.027, 2.838], [2.007, 4.013, 2.838], [-2.007, 4.013, 2.838], [-6.02, 8.027, 2.838], [-10.033, 8.027, 2.838], [0.0, 4.013, 4.257], [-8.027, 8.027, 4.257], [4.013, 4.013, 4.257], [-4.013, 4.013, 4.257], [-4.013, 8.027, 4.257], [-0.026, 6.019, 5.725], [-7.985, 10.023, 5.73], [-0.021, 2.009, 5.674], [-4.066, 6.033, 5.664], [-7.987, 6.013, 5.674], [1.961, 2.068, 7.169], [-6.025, 6.035, 7.211], [-2.114, 6.229, 7.177], [-1.988, 1.933, 7.25], [-5.907, 9.878, 7.263], [-2.415, 8.18, 8.832], [2.015, 3.954, 8.884], [-5.506, 7.854, 8.876], [-3.184, 5.02, 9.076], [-0.162, 6.323, 9.121], [-8.682, 7.082, 9.083], [-10.889, 8.763, 9.11], [-1.047, 3.32, 9.109], [-7.838, 9.73, 9.145], [-3.807, 7.186, 11.049], [-6.957, 6.348, 11.109], [-8.288, 11.616, 11.111], [0.636, 2.722, 11.131], [-4.71, 4.064, 11.111], [-2.468, 1.843, 11.201], [-6.047, 9.434, 11.194], [-1.551, 4.962, 11.199], [-9.195, 8.541, 11.235], [-4.213, 8.982, 12.228], [-5.144, 5.883, 12.217], [-0.668, 1.388, 12.281], [-2.044, 6.77, 12.271], [-7.356, 8.072, 12.306], [-2.922, 3.62, 12.297], [0.234, 4.511, 12.318], [-9.622, 10.336, 12.325], [-10.526, 7.18, 12.323], [-6.468, 4.553, 13.541], [-5.537, 7.642, 13.557], [-3.371, 5.428, 13.565], [2.015, 4.08, 13.592], [-8.687, 6.734, 13.6], [-10.964, 8.978, 13.607], [-1.107, 3.181, 13.598], [-0.238, 6.33, 13.6], [-7.814, 9.875, 13.613], [-4.678, 4.106, 14.892], [-1.566, 4.985, 14.89], [-6.89, 6.332, 14.885], [-3.765, 7.227, 14.882], [-9.143, 8.53, 14.906], [-6.012, 9.428, 14.9], [0.675, 2.757, 14.911], [-8.245, 11.662, 14.922], [-2.456, 1.869, 14.908], [-4.221, 9.01, 16.185], [-5.108, 5.897, 16.18], [-10.458, 7.222, 16.209], [-7.345, 8.112, 16.199], [-0.66, 1.429, 16.197], [-9.575, 10.335, 16.203], [-2.881, 3.672, 16.197], [0.227, 4.552, 16.198], [-1.988, 6.788, 16.186], [-6.431, 4.576, 17.463], [-3.308, 5.466, 17.467], [-8.668, 6.787, 17.476], [-5.541, 7.69, 17.468], [-10.9, 9.012, 17.478], [-7.777, 9.901, 17.473], [-1.084, 3.223, 17.476], [2.033, 4.109, 17.47], [-0.189, 6.35, 17.467], [-5.982, 9.483, 18.757], [-6.867, 6.374, 18.74], [-8.214, 11.697, 18.749], [-9.098, 8.596, 18.76], [-2.407, 1.896, 18.743], [0.722, 2.792, 18.75], [-4.642, 4.141, 18.73], [-1.508, 5.031, 18.747], [-3.741, 7.26, 18.733], [-4.191, 9.051, 20.038], [-5.079, 5.947, 20.031], [-10.425, 7.26, 20.046], [-7.322, 8.155, 20.059], [-0.608, 1.441, 20.041], [-9.529, 10.371, 20.062], [-2.836, 3.694, 20.016], [0.281, 4.567, 20.043], [-1.941, 6.831, 20.032]]}, "structure_relaxed_in_r2scan": {"lattice_angstrom": [[4.013, 4.013, 0.0], [-12.04, 8.027, 0.0], [-3.707, 0.612, 36.44]], "species": ["Nb", "Nb", "Nb", "Nb", "Nb", "Nb", "Nb", "Nb", "Nb", "C", "C", "C", "C", "C", "C", "C", "C", "C", "Nb", "Nb", "Nb", "Nb", "Nb", "Nb", "Nb", "Nb", "Nb", "Ge", "Ge", "Ge", "Ge", "Ge", "Ge", "Ge", "Ge", "Nb", "Ge", "Ge", "Ge", "Ge", "Ge", "Ge", "Ge", "Ge", "Ge", "Ge", "Ge", "Ge", "Ge", "Ge", "Ge", "Ge", "Ge", "Ge", "Ge", "Ge", "Ge", "Ge", "Ge", "Ge", "Ge", "Ge", "Ge", "Ge", "Ge", "Ge", "Ge", "Ge", "Ge", "Ge", "Ge", "Ge", "Ge", "Ge", "Ge", "Ge", "Ge", "Ge", "Ge", "Ge", "Ge", "Ge", "Ge", "Ge", "Ge", "Ge", "Ge", "Ge", "Ge", "Ge", "Ge", "Ge", "Ge", "Ge", "Ge", "Ge", "Ge", "Ge", "Ge", "Ge", "Ge", "Ge", "Ge", "Ge", "Ge", "Nb", "Nb", "Nb", "Nb", "Nb", "Nb", "Nb", "Nb", "Nb", "C", "C", "C", "C", "C", "C", "C", "C", "C", "Nb", "Nb", "Nb", "Nb", "Nb", "Nb", "Nb", "Nb", "Nb", "C", "C", "C", "C", "C", "C", "C", "C", "C", "Nb", "Nb", "Nb", "Nb", "Nb", "Nb", "Nb", "Nb", "Nb", "C", "C", "C", "C", "C", "C", "C", "C", "C", "Nb", "Nb", "Nb", "Nb", "Nb", "Nb", "Nb", "Nb", "Nb", "C", "C", "C", "C", "C", "C", "C", "C", "C"], "cartesian_positions_angstrom": [[-0.973, 1.24, -15.068], [-0.11, 4.335, -15.035], [-3.228, 3.467, -15.061], [-6.798, 11.015, -15.03], [-2.347, 6.579, -15.008], [-7.673, 7.907, -15.023], [-4.544, 8.793, -14.964], [2.132, 2.099, -15.019], [-5.443, 5.687, -14.983], [1.675, 3.873, -13.777], [-1.416, 3.007, -13.795], [-0.529, 6.154, -13.763], [-5.861, 7.471, -13.695], [-8.146, 9.697, -13.735], [-9.009, 6.587, -13.723], [-3.685, 5.243, -13.694], [0.806, 0.775, -13.733], [-2.76, 8.355, -13.662], [-1.856, 4.779, -12.663], [-6.349, 9.265, -12.597], [1.284, 5.685, -12.685], [3.468, 3.506, -12.61], [-4.077, 7.008, -12.482], [0.356, 2.55, -12.561], [-4.956, 3.855, -12.564], [-9.421, 8.359, -12.569], [-7.187, 6.192, -12.548], [-0.128, 4.434, -10.568], [-1.155, 1.421, -10.501], [-3.104, 3.324, -10.595], [-7.267, 10.636, -10.442], [-4.773, 9.551, -10.404], [-2.351, 6.421, -10.325], [-5.72, 6.103, -10.282], [2.139, 2.026, -10.351], [-7.894, 8.068, -9.979], [-10.128, 8.02, -8.59], [-1.925, 8.193, -8.634], [-2.091, 4.413, -8.598], [1.98, 3.93, -8.66], [-5.765, 8.024, -8.549], [-7.985, 7.976, -7.126], [-8.091, 12.041, -7.096], [-0.027, 4.017, -7.142], [-3.854, 8.004, -7.06], [-4.02, 4.03, -7.081], [-0.008, 2.022, -5.674], [-8.022, 6.007, -5.674], [-8.02, 10.007, -5.702], [0.001, 6.014, -5.687], [-4.013, 6.004, -5.646], [-6.02, 10.033, -4.257], [-2.007, 6.02, -4.257], [-6.02, 6.02, -4.257], [2.007, 2.007, -4.257], [-2.007, 2.007, -4.257], [-10.033, 8.027, -2.838], [-2.007, 8.027, -2.838], [-6.02, 8.027, -2.838], [2.007, 4.013, -2.838], [-2.007, 4.013, -2.838], [-4.013, 8.027, -1.419], [0.0, 4.013, -1.419], [-4.013, 4.013, -1.419], [-8.027, 8.027, -1.419], [4.013, 4.013, -1.419], [-8.027, 6.02, 0.0], [0.0, 6.02, 0.0], [-4.013, 6.02, 0.0], [-8.027, 10.033, 0.0], [0.0, 2.007, 0.0], [-2.007, 6.02, 1.419], [2.007, 2.007, 1.419], [-2.007, 2.007, 1.419], [-6.02, 6.02, 1.419], [-6.02, 10.033, 1.419], [-2.007, 8.027, 2.838], [2.007, 4.013, 2.838], [-2.007, 4.013, 2.838], [-6.02, 8.027, 2.838], [-10.033, 8.027, 2.838], [0.0, 4.013, 4.257], [-8.027, 8.027, 4.257], [4.013, 4.013, 4.257], [-4.013, 4.013, 4.257], [-4.013, 8.027, 4.257], [-0.085, 6.037, 5.721], [-8.07, 10.024, 5.726], [0.011, 2.006, 5.664], [-4.059, 6.015, 5.669], [-8.058, 6.004, 5.664], [1.932, 1.887, 7.216], [-6.076, 5.893, 7.129], [-2.119, 6.08, 7.207], [-1.994, 1.756, 7.061], [-6.005, 9.543, 7.072], [-2.284, 8.018, 8.796], [2.112, 3.836, 8.76], [-5.761, 7.522, 8.951], [-3.726, 4.919, 9.134], [-0.516, 5.16, 9.109], [-9.323, 6.534, 9.157], [-11.32, 8.646, 9.13], [-1.676, 2.862, 9.193], [-8.135, 8.834, 9.064], [-4.247, 6.698, 11.161], [-7.41, 5.854, 11.191], [-8.72, 11.186, 11.196], [0.179, 2.252, 11.238], [-5.153, 3.599, 11.201], [-2.902, 1.353, 11.224], [-6.473, 8.938, 11.233], [-2.052, 4.467, 11.288], [-9.673, 8.079, 11.284], [-4.671, 8.527, 12.333], [-5.591, 5.393, 12.328], [-1.106, 0.925, 12.378], [-2.468, 6.295, 12.362], [-7.829, 7.593, 12.362], [-3.383, 3.126, 12.388], [-0.239, 4.039, 12.398], [-10.049, 9.872, 12.386], [-10.963, 6.711, 12.39], [-6.93, 4.06, 13.624], [-6.003, 7.176, 13.619], [-3.822, 4.948, 13.648], [1.572, 3.611, 13.64], [-9.149, 6.289, 13.679], [-11.404, 8.512, 13.69], [-1.573, 2.708, 13.678], [-0.684, 5.829, 13.666], [-8.244, 9.387, 13.644], [-5.148, 3.614, 14.954], [-2.027, 4.496, 14.957], [-7.374, 5.834, 14.948], [-4.253, 6.731, 14.94], [-9.599, 8.062, 14.968], [-6.478, 8.947, 14.957], [0.205, 2.266, 14.967], [-8.709, 11.181, 14.964], [-2.918, 1.373, 14.966], [-4.721, 8.493, 16.293], [-5.604, 5.387, 16.276], [-10.968, 6.714, 16.308], [-7.816, 7.618, 16.284], [-1.154, 0.921, 16.315], [-10.051, 9.846, 16.283], [-3.363, 3.168, 16.285], [-0.234, 4.045, 16.287], [-2.494, 6.276, 16.284], [-6.928, 4.06, 17.528], [-3.803, 4.956, 17.527], [-9.158, 6.285, 17.539], [-6.04, 7.179, 17.541], [-11.381, 8.508, 17.54], [-8.26, 9.404, 17.546], [-1.571, 2.723, 17.534], [1.55, 3.597, 17.542], [-0.685, 5.835, 17.532], [-6.464, 8.975, 18.802], [-7.361, 5.852, 18.775], [-8.701, 11.198, 18.801], [-9.576, 8.076, 18.802], [-2.893, 1.394, 18.771], [0.217, 2.277, 18.773], [-5.119, 3.633, 18.755], [-2.018, 4.488, 18.786], [-4.25, 6.731, 18.782], [-4.703, 8.528, 20.122], [-5.591, 5.41, 20.101], [-10.935, 6.734, 20.135], [-7.819, 7.627, 20.133], [-1.118, 0.938, 20.116], [-10.036, 9.852, 20.125], [-3.358, 3.164, 20.107], [-0.231, 4.058, 20.102], [-2.464, 6.3, 20.092]]}}, {"contact_face": "(100)", "contact_strains_percent": [0.1, 0.1], "area_angstrom2": 80.5, "formula": "C41Ge80Nb50", "electron_barrier_eV": 0.63, "hole_barrier_eV": 0.02, "interface_energy_J_per_m2": 1.3, "rough_electron_barriers_at_the_semiconductors_upper_and_lower_faces_from_the_field_in_its_middle_eV": [0.73, 0.54], "k_mesh": [4, 4, 1], "largest_force_eV_per_angstrom": 0.093, "relaxation_settled": true, "thickest_mixed_layer_angstrom": 0.8, "contact_atoms": 91, "contact_atoms_over_3.6_angstrom_from_the_semiconductors": 62, "structure_from_the_learned_potential": {"lattice_angstrom": [[4.013, 8.027, 0.0], [-8.027, 4.013, 0.0], [0.362, 3.67, 36.494]], "species": ["C", "C", "C", "C", "C", "Nb", "C", "C", "Nb", "Nb", "Nb", "C", "Nb", "Nb", "Nb", "Nb", "Nb", "Nb", "Nb", "Nb", "Nb", "Nb", "Nb", "C", "Nb", "C", "C", "C", "Ge", "Ge", "Ge", "Ge", "Nb", "Nb", "Ge", "Ge", "Ge", "Ge", "Ge", "Ge", "Ge", "Ge", "Ge", "Ge", "Ge", "Ge", "Ge", "Ge", "Ge", "Ge", "Ge", "Ge", "Ge", "Ge", "Ge", "Ge", "Ge", "Ge", "Ge", "Ge", "Ge", "Ge", "Ge", "Ge", "Ge", "Ge", "Ge", "Ge", "Ge", "Ge", "Ge", "Ge", "Ge", "Ge", "Ge", "Ge", "Ge", "Ge", "Ge", "Ge", "Ge", "Ge", "Ge", "Ge", "Ge", "Ge", "Ge", "Ge", "Ge", "Ge", "Ge", "Ge", "Ge", "Ge", "Ge", "Ge", "Ge", "Ge", "Ge", "Ge", "Ge", "Ge", "Ge", "Ge", "Ge", "Ge", "Ge", "Ge", "Ge", "Ge", "C", "C", "C", "C", "C", "Nb", "Nb", "Nb", "Nb", "Nb", "Nb", "Nb", "Nb", "Nb", "Nb", "Nb", "Nb", "Nb", "Nb", "Nb", "Nb", "C", "C", "C", "C", "C", "C", "C", "C", "Nb", "Nb", "Nb", "Nb", "Nb", "Nb", "Nb", "Nb", "C", "C", "C", "C", "C", "C", "C", "C", "Nb", "Nb", "Nb", "Nb", "Nb", "Nb", "Nb", "Nb", "C", "C", "C", "C", "C", "C", "C", "C"], "cartesian_positions_angstrom": [[-5.359, 5.32, -15.884], [1.664, 4.324, -15.752], [-0.343, 0.3, -15.73], [0.667, 7.331, -15.726], [-4.338, 2.308, -15.721], [-3.334, 4.298, -15.843], [-2.354, 6.33, -15.717], [-3.36, 9.327, -15.719], [2.658, 6.346, -15.844], [0.628, 2.308, -15.817], [-1.322, 8.339, -15.81], [-1.356, 3.31, -15.662], [-2.322, 1.318, -15.796], [-0.34, 5.294, -15.738], [-6.359, 3.326, -15.756], [-4.382, 7.326, -15.71], [-5.314, 5.308, -13.805], [1.661, 4.316, -13.622], [-0.243, 0.203, -13.613], [0.542, 7.322, -13.603], [-4.458, 2.251, -13.595], [-2.354, 6.404, -13.558], [-1.343, 3.464, -13.526], [-6.336, 3.284, -13.526], [-3.289, 9.291, -13.597], [-0.377, 5.388, -13.499], [-4.358, 7.322, -13.487], [-1.367, 8.329, -13.497], [0.709, 2.249, -12.329], [-2.31, 1.313, -12.241], [2.642, 6.295, -12.145], [-3.479, 4.267, -11.944], [-4.718, 6.765, -11.496], [-6.044, 3.948, -11.492], [-0.218, 5.292, -11.485], [-2.696, 9.9, -9.962], [-2.405, 6.244, -10.188], [-1.468, 1.982, -9.89], [-6.851, 5.963, -9.744], [2.806, 6.065, -9.731], [-2.064, 4.134, -8.742], [-6.128, 3.906, -8.495], [-2.014, 8.026, -8.537], [2.056, 4.003, -8.59], [2.111, 8.059, -8.441], [-4.008, 3.998, -7.201], [-0.044, 4.11, -7.216], [0.017, 8.054, -7.149], [-4.006, 7.928, -7.078], [-8.021, 4.008, -6.943], [0.006, 10.05, -5.711], [-4.014, 5.946, -5.673], [-4.02, 9.966, -5.649], [0.003, 2.096, -5.689], [0.002, 6.055, -5.701], [2.007, 6.02, -4.257], [-2.007, 2.007, -4.257], [-2.007, 6.02, -4.257], [-2.007, 10.033, -4.257], [-6.02, 6.02, -4.257], [2.007, 8.027, -2.838], [-2.007, 4.013, -2.838], [-2.007, 8.027, -2.838], [-6.02, 4.013, -2.838], [-6.02, 8.027, -2.838], [-4.013, 8.027, -1.419], [0.0, 0.0, -1.419], [0.0, 4.013, -1.419], [0.0, 8.027, -1.419], [-4.013, 4.013, -1.419], [-4.013, 10.033, 0.0], [0.0, 2.007, 0.0], [0.0, 6.02, 0.0], [0.0, 10.033, 0.0], [-4.013, 6.02, 0.0], [-2.007, 6.02, 1.419], [-2.007, 10.033, 1.419], [-6.02, 6.02, 1.419], [2.007, 6.02, 1.419], [-2.007, 2.007, 1.419], [-2.007, 8.027, 2.838], [-6.02, 4.013, 2.838], [-6.02, 8.027, 2.838], [2.007, 8.027, 2.838], [-2.007, 4.013, 2.838], [0.0, 4.013, 4.257], [0.0, 8.027, 4.257], [-4.013, 4.013, 4.257], [-4.013, 8.027, 4.257], [0.0, 0.0, 4.257], [-0.1, 6.026, 5.737], [-0.1, 10.034, 5.729], [-3.981, 5.999, 5.655], [-3.959, 10.046, 5.656], [0.057, 2.004, 5.667], [-2.001, 2.08, 6.998], [2.022, 5.885, 6.972], [-5.936, 5.908, 7.094], [-2.095, 9.983, 7.297], [-2.135, 6.134, 7.286], [2.112, 7.992, 8.137], [-1.824, 4.0, 8.575], [-5.74, 3.999, 8.725], [-5.455, 7.921, 8.412], [-2.861, 8.054, 8.838], [0.078, 0.73, 9.573], [0.423, 4.471, 9.687], [-3.009, 3.012, 10.554], [1.878, 7.913, 10.533], [-3.954, 5.926, 10.747], [-2.046, 9.988, 11.698], [0.054, 3.96, 11.689], [1.011, 0.96, 11.696], [3.046, 4.978, 11.724], [-0.971, 7.014, 11.77], [-5.203, 3.913, 11.775], [2.019, 3.048, 11.859], [-0.138, 8.964, 11.859], [-2.959, 8.077, 11.818], [-1.816, 5.074, 11.903], [-0.833, 2.013, 11.805], [4.037, 6.896, 11.885], [1.02, 5.928, 11.913], [1.016, 0.963, 14.006], [-3.989, 5.952, 14.035], [3.044, 4.968, 14.02], [-0.988, 7.009, 14.045], [0.005, 3.949, 14.048], [-1.976, 10.006, 14.035], [-2.993, 2.975, 14.051], [2.015, 8.016, 14.087], [-4.992, 3.974, 13.932], [0.028, 9.006, 13.955], [2.043, 2.966, 13.961], [-1.986, 4.984, 13.986], [-0.998, 1.956, 13.958], [-2.997, 7.974, 13.984], [4.012, 6.988, 13.979], [1.027, 5.98, 14.036], [4.046, 6.976, 16.172], [-2.992, 7.992, 16.196], [-0.011, 8.993, 16.175], [1.018, 5.976, 16.221], [2.029, 2.971, 16.167], [-5.021, 3.978, 16.161], [-1.984, 4.994, 16.19], [-0.964, 1.97, 16.19], [-3.995, 5.978, 16.236], [-2.992, 2.97, 16.228], [0.022, 3.973, 16.279], [1.02, 0.962, 16.269], [-1.994, 9.994, 16.284], [-0.984, 6.985, 16.31], [2.025, 7.989, 16.246], [3.028, 4.976, 16.249], [3.039, 4.985, 18.5], [-4.004, 5.971, 18.552], [-0.981, 7.005, 18.58], [0.03, 3.969, 18.557], [1.034, 0.954, 18.55], [-1.982, 10.016, 18.556], [-3.012, 2.975, 18.553], [2.031, 7.996, 18.542], [-4.997, 3.975, 18.442], [0.021, 8.996, 18.471], [-0.984, 1.967, 18.483], [4.035, 6.988, 18.472], [-2.987, 7.987, 18.479], [-1.984, 4.977, 18.508], [1.023, 5.984, 18.505], [2.031, 2.963, 18.455]]}, "structure_relaxed_in_r2scan": {"lattice_angstrom": [[4.013, 8.027, 0.0], [-8.027, 4.013, 0.0], [0.362, 3.618, 36.527]], "species": ["C", "C", "C", "C", "C", "Nb", "C", "C", "Nb", "Nb", "Nb", "C", "Nb", "Nb", "Nb", "Nb", "Nb", "Nb", "Nb", "Nb", "Nb", "Nb", "Nb", "C", "Nb", "C", "C", "C", "Ge", "Ge", "Ge", "Ge", "Nb", "Nb", "Ge", "Ge", "Ge", "Ge", "Ge", "Ge", "Ge", "Ge", "Ge", "Ge", "Ge", "Ge", "Ge", "Ge", "Ge", "Ge", "Ge", "Ge", "Ge", "Ge", "Ge", "Ge", "Ge", "Ge", "Ge", "Ge", "Ge", "Ge", "Ge", "Ge", "Ge", "Ge", "Ge", "Ge", "Ge", "Ge", "Ge", "Ge", "Ge", "Ge", "Ge", "Ge", "Ge", "Ge", "Ge", "Ge", "Ge", "Ge", "Ge", "Ge", "Ge", "Ge", "Ge", "Ge", "Ge", "Ge", "Ge", "Ge", "Ge", "Ge", "Ge", "Ge", "Ge", "Ge", "Ge", "Ge", "Ge", "Ge", "Ge", "Ge", "Ge", "Ge", "Ge", "Ge", "Ge", "Ge", "C", "C", "C", "C", "C", "Nb", "Nb", "Nb", "Nb", "Nb", "Nb", "Nb", "Nb", "Nb", "Nb", "Nb", "Nb", "Nb", "Nb", "Nb", "Nb", "C", "C", "C", "C", "C", "C", "C", "C", "Nb", "Nb", "Nb", "Nb", "Nb", "Nb", "Nb", "Nb", "C", "C", "C", "C", "C", "C", "C", "C", "Nb", "Nb", "Nb", "Nb", "Nb", "Nb", "Nb", "Nb", "C", "C", "C", "C", "C", "C", "C", "C"], "cartesian_positions_angstrom": [[-5.443, 5.416, -15.886], [1.586, 4.409, -15.746], [-0.423, 0.377, -15.739], [0.575, 7.412, -15.736], [-4.435, 2.391, -15.736], [-3.43, 4.373, -15.827], [-2.44, 6.416, -15.737], [-3.448, 9.412, -15.704], [2.567, 6.427, -15.828], [0.56, 2.392, -15.804], [-1.404, 8.425, -15.814], [-1.433, 3.411, -15.681], [-2.393, 1.405, -15.815], [-0.418, 5.381, -15.74], [-6.454, 3.413, -15.768], [-4.473, 7.41, -15.717], [-5.416, 5.395, -13.805], [1.582, 4.42, -13.61], [-0.326, 0.334, -13.637], [0.475, 7.424, -13.615], [-4.502, 2.307, -13.616], [-2.425, 6.478, -13.596], [-1.386, 3.504, -13.559], [-6.403, 3.37, -13.511], [-3.39, 9.394, -13.59], [-0.456, 5.46, -13.515], [-4.446, 7.405, -13.47], [-1.463, 8.403, -13.546], [0.664, 2.348, -12.322], [-2.436, 1.415, -12.046], [2.55, 6.466, -12.13], [-3.565, 4.34, -12.072], [-4.76, 6.717, -11.478], [-6.138, 3.982, -11.483], [-0.22, 5.563, -11.467], [-2.652, 9.909, -9.952], [-2.533, 6.155, -10.086], [-1.509, 1.942, -9.782], [-6.897, 5.958, -9.726], [2.836, 6.07, -9.755], [-2.049, 4.11, -8.676], [-6.152, 3.911, -8.472], [-1.99, 8.008, -8.545], [2.062, 3.995, -8.605], [2.099, 8.004, -8.385], [-4.022, 4.013, -7.182], [-0.023, 4.111, -7.194], [0.004, 8.05, -7.109], [-3.987, 7.943, -7.092], [-8.034, 3.993, -6.913], [-0.001, 10.059, -5.699], [-4.016, 5.967, -5.674], [-4.018, 9.955, -5.641], [0.006, 2.091, -5.686], [-0.001, 6.05, -5.684], [2.007, 6.02, -4.257], [-2.007, 2.007, -4.257], [-2.007, 6.02, -4.257], [-2.007, 10.033, -4.257], [-6.02, 6.02, -4.257], [2.007, 8.027, -2.838], [-2.007, 4.013, -2.838], [-2.007, 8.027, -2.838], [-6.02, 4.013, -2.838], [-6.02, 8.027, -2.838], [-4.013, 8.027, -1.419], [0.0, 0.0, -1.419], [0.0, 4.013, -1.419], [0.0, 8.027, -1.419], [-4.013, 4.013, -1.419], [-4.013, 10.033, 0.0], [0.0, 2.007, 0.0], [0.0, 6.02, 0.0], [0.0, 10.033, 0.0], [-4.013, 6.02, 0.0], [-2.007, 6.02, 1.419], [-2.007, 10.033, 1.419], [-6.02, 6.02, 1.419], [2.007, 6.02, 1.419], [-2.007, 2.007, 1.419], [-2.007, 8.027, 2.838], [-6.02, 4.013, 2.838], [-6.02, 8.027, 2.838], [2.007, 8.027, 2.838], [-2.007, 4.013, 2.838], [0.0, 4.013, 4.257], [0.0, 8.027, 4.257], [-4.013, 4.013, 4.257], [-4.013, 8.027, 4.257], [0.0, 0.0, 4.257], [-0.104, 6.036, 5.732], [-0.104, 10.026, 5.721], [-3.972, 6.001, 5.656], [-3.952, 10.048, 5.653], [0.067, 2.002, 5.64], [-1.981, 2.054, 6.95], [2.02, 5.908, 6.967], [-5.944, 5.976, 7.077], [-2.087, 9.987, 7.312], [-2.128, 6.135, 7.286], [2.261, 8.002, 8.145], [-1.805, 3.96, 8.5], [-5.7, 4.054, 8.697], [-5.475, 7.978, 8.411], [-2.878, 8.057, 8.855], [0.149, 0.855, 9.607], [0.387, 4.547, 9.665], [-3.133, 3.092, 10.427], [1.83, 7.993, 10.494], [-4.046, 5.938, 10.627], [-2.131, 10.008, 11.769], [-0.01, 4.006, 11.716], [0.928, 0.982, 11.792], [2.96, 5.008, 11.8], [-1.06, 7.047, 11.806], [-5.278, 3.945, 11.85], [1.949, 3.077, 11.888], [-0.205, 8.999, 11.876], [-3.05, 8.086, 11.852], [-1.913, 5.094, 11.915], [-0.922, 2.061, 11.84], [3.947, 6.927, 11.921], [0.941, 5.983, 11.921], [0.909, 1.008, 14.034], [-4.069, 5.971, 14.047], [2.942, 5.006, 14.051], [-1.062, 7.024, 14.063], [-0.078, 4.008, 14.061], [-2.037, 10.033, 14.074], [-3.051, 3.002, 14.065], [1.918, 8.056, 14.109], [-5.089, 4.007, 13.988], [-0.06, 9.033, 13.993], [1.954, 3.004, 14.0], [-2.062, 5.026, 14.01], [-1.067, 2.009, 14.007], [-3.084, 8.014, 14.02], [3.937, 7.019, 14.015], [0.952, 6.02, 14.059], [3.945, 7.019, 16.243], [-3.08, 8.031, 16.242], [-0.073, 9.021, 16.23], [0.944, 6.007, 16.245], [1.958, 3.0, 16.231], [-5.088, 4.007, 16.203], [-2.076, 5.033, 16.229], [-1.062, 2.006, 16.24], [-4.074, 6.012, 16.259], [-3.071, 3.006, 16.246], [-0.061, 4.007, 16.285], [0.941, 1.001, 16.297], [-2.076, 10.029, 16.306], [-1.07, 7.022, 16.312], [1.939, 8.027, 16.276], [2.946, 5.013, 16.278], [2.952, 5.007, 18.52], [-4.078, 6.0, 18.574], [-1.069, 7.024, 18.585], [-0.065, 4.004, 18.575], [0.946, 0.996, 18.554], [-2.068, 10.046, 18.565], [-3.078, 3.003, 18.572], [1.947, 8.026, 18.553], [-5.081, 4.008, 18.479], [-0.069, 9.029, 18.519], [-1.066, 2.006, 18.526], [3.948, 7.025, 18.508], [-3.071, 8.016, 18.528], [-2.067, 5.01, 18.528], [0.934, 6.014, 18.544], [1.945, 3.002, 18.499]]}}, {"contact_face": "(110)", "contact_strains_percent": [0.1, -5.6], "area_angstrom2": 80.5, "formula": "C38Ge81Nb50", "electron_barrier_eV": 0.49, "hole_barrier_eV": 0.16, "interface_energy_J_per_m2": 0.99, "rough_electron_barriers_at_the_semiconductors_upper_and_lower_faces_from_the_field_in_its_middle_eV": [0.56, 0.42], "k_mesh": [4, 4, 1], "largest_force_eV_per_angstrom": 0.059, "relaxation_settled": true, "thickest_mixed_layer_angstrom": 0.7, "contact_atoms": 88, "contact_atoms_over_3.6_angstrom_from_the_semiconductors": 49, "structure_from_the_learned_potential": {"lattice_angstrom": [[4.013, 8.027, 0.0], [-8.027, 4.013, 0.0], [-3.149, 1.662, 35.823]], "species": ["C", "C", "C", "C", "C", "C", "Nb", "Nb", "Nb", "Nb", "Nb", "Nb", "Nb", "Nb", "Nb", "Nb", "Nb", "Nb", "C", "C", "C", "C", "C", "C", "Nb", "Nb", "Nb", "Nb", "Nb", "Nb", "C", "Ge", "Ge", "Ge", "Ge", "Ge", "Nb", "Ge", "Ge", "Ge", "Ge", "Ge", "Ge", "Ge", "Ge", "Ge", "Ge", "Ge", "Ge", "Ge", "Ge", "Ge", "Ge", "Ge", "Ge", "Ge", "Ge", "Ge", "Ge", "Ge", "Ge", "Ge", "Ge", "Ge", "Ge", "Ge", "Ge", "Ge", "Ge", "Ge", "Ge", "Ge", "Ge", "Ge", "Ge", "Ge", "Ge", "Ge", "Ge", "Ge", "Ge", "Ge", "Ge", "Ge", "Ge", "Ge", "Ge", "Ge", "Ge", "Ge", "Ge", "Ge", "Ge", "Ge", "Ge", "Ge", "Ge", "Ge", "Ge", "Ge", "Ge", "Ge", "Ge", "Ge", "Ge", "Ge", "Ge", "Ge", "Nb", "Ge", "Ge", "Ge", "Ge", "Ge", "Nb", "Nb", "C", "Nb", "Nb", "Nb", "Nb", "C", "C", "C", "C", "C", "C", "Nb", "Nb", "Nb", "Nb", "Nb", "Nb", "Nb", "Nb", "Nb", "Nb", "Nb", "Nb", "C", "C", "C", "C", "C", "C", "Nb", "Nb", "Nb", "Nb", "Nb", "Nb", "C", "C", "C", "C", "C", "C", "Nb", "Nb", "Nb", "Nb", "Nb", "Nb", "C", "C", "C", "C", "C", "C"], "cartesian_positions_angstrom": [[-0.586, 7.413, -16.11], [-5.286, 4.757, -16.104], [2.081, 6.089, -16.095], [-2.603, 3.405, -16.105], [0.072, 2.077, -16.097], [-3.254, 8.757, -16.065], [1.079, 4.092, -16.03], [-4.278, 6.76, -16.023], [3.081, 8.091, -16.027], [-2.26, 10.778, -16.012], [0.406, 9.423, -16.021], [-1.605, 5.421, -16.011], [-3.945, 4.075, -14.582], [0.745, 6.747, -14.576], [-6.621, 5.45, -14.556], [-1.267, 2.735, -14.556], [-1.932, 8.095, -14.521], [-4.579, 9.43, -14.485], [-3.593, 11.458, -14.411], [-0.282, 4.753, -14.418], [1.739, 8.748, -14.413], [-5.63, 7.453, -14.395], [-2.955, 6.094, -14.384], [-0.9, 10.078, -14.38], [3.096, 8.097, -12.956], [1.037, 4.156, -12.938], [-2.241, 10.74, -12.856], [-1.688, 5.347, -12.854], [-4.288, 6.819, -12.86], [0.463, 9.443, -12.849], [-3.174, 8.712, -12.811], [-3.964, 4.068, -11.894], [-6.807, 5.497, -11.804], [0.404, 6.823, -11.794], [-1.06, 2.673, -11.775], [-4.646, 9.641, -11.756], [-1.903, 8.042, -11.319], [-1.076, 10.342, -10.246], [-2.86, 5.787, -10.228], [1.809, 5.985, -9.924], [-2.517, 2.058, -9.858], [-5.426, 5.997, -9.821], [-2.002, 8.054, -8.69], [-2.129, 4.085, -8.506], [2.009, 8.033, -8.565], [-5.858, 3.961, -8.505], [-6.035, 8.003, -8.51], [-7.979, 4.009, -7.192], [-0.032, 7.996, -7.155], [-3.966, 8.086, -7.152], [-0.048, 4.001, -7.147], [-3.996, 4.017, -6.947], [0.001, 9.979, -5.659], [-4.01, 6.088, -5.665], [-4.006, 10.065, -5.696], [-0.003, 1.991, -5.713], [-0.005, 6.006, -5.697], [2.007, 6.02, -4.257], [-2.007, 2.007, -4.257], [-2.007, 6.02, -4.257], [-2.007, 10.033, -4.257], [-6.02, 6.02, -4.257], [2.007, 8.027, -2.838], [-2.007, 4.013, -2.838], [-2.007, 8.027, -2.838], [-6.02, 4.013, -2.838], [-6.02, 8.027, -2.838], [-4.013, 8.027, -1.419], [0.0, 0.0, -1.419], [0.0, 4.013, -1.419], [0.0, 8.027, -1.419], [-4.013, 4.013, -1.419], [-4.013, 10.033, 0.0], [0.0, 2.007, 0.0], [0.0, 6.02, 0.0], [0.0, 10.033, 0.0], [-4.013, 6.02, 0.0], [-2.007, 6.02, 1.419], [-2.007, 10.033, 1.419], [-6.02, 6.02, 1.419], [2.007, 6.02, 1.419], [-2.007, 2.007, 1.419], [-2.007, 8.027, 2.838], [-6.02, 4.013, 2.838], [-6.02, 8.027, 2.838], [2.007, 8.027, 2.838], [-2.007, 4.013, 2.838], [0.0, 4.013, 4.257], [0.0, 8.027, 4.257], [-4.013, 4.013, 4.257], [-4.013, 8.027, 4.257], [0.0, 0.0, 4.257], [-0.062, 6.007, 5.734], [-0.007, 10.015, 5.62], [-4.02, 5.994, 5.721], [-3.989, 10.056, 5.628], [0.02, 2.037, 5.754], [2.055, 5.94, 7.034], [-2.082, 2.13, 7.081], [-1.999, 9.996, 7.046], [-5.981, 6.005, 7.237], [-2.081, 5.924, 7.271], [1.924, 8.043, 8.245], [-2.779, 8.137, 8.498], [-5.521, 3.881, 8.535], [-5.478, 8.064, 8.591], [-2.962, 3.625, 8.938], [-0.31, 7.831, 9.212], [-1.987, 5.863, 9.997], [0.69, 4.224, 10.419], [-2.888, 11.188, 10.516], [2.844, 8.324, 10.511], [0.037, 9.787, 10.64], [-4.379, 6.875, 10.676], [-2.343, 8.533, 11.546], [-1.745, 3.122, 11.583], [-0.811, 5.125, 11.568], [-4.485, 4.371, 11.636], [-5.038, 9.687, 11.674], [0.273, 7.002, 11.696], [-7.085, 5.758, 11.705], [-3.089, 3.758, 13.128], [-1.075, 7.758, 13.139], [-3.71, 9.084, 13.162], [-0.411, 2.383, 13.155], [-5.75, 5.079, 13.188], [1.661, 6.379, 13.18], [0.576, 4.413, 13.23], [-2.086, 5.758, 13.247], [2.623, 8.396, 13.304], [-2.74, 11.1, 13.313], [-0.058, 9.761, 13.337], [-4.753, 7.096, 13.353], [-1.74, 3.067, 14.754], [-2.396, 8.417, 14.77], [-4.403, 4.411, 14.781], [-7.088, 5.751, 14.786], [-5.069, 9.741, 14.796], [0.278, 7.076, 14.792], [-0.756, 5.084, 14.807], [-4.08, 11.763, 14.853], [-1.403, 10.43, 14.862], [1.286, 9.08, 14.854], [-6.094, 7.753, 14.863], [-3.418, 6.423, 14.868], [-4.752, 7.09, 16.503], [-2.742, 11.098, 16.495], [0.591, 4.415, 16.467], [2.612, 8.422, 16.488], [-2.073, 5.75, 16.471], [-0.056, 9.757, 16.484], [-3.07, 3.736, 16.44], [-1.051, 7.742, 16.445], [-5.75, 5.077, 16.444], [-3.733, 9.082, 16.453], [-0.404, 2.401, 16.443], [1.614, 6.408, 16.449], [-7.092, 5.749, 18.093], [-5.078, 9.758, 18.104], [-1.738, 3.078, 18.089], [0.276, 7.08, 18.111], [-4.41, 4.411, 18.085], [-2.396, 8.418, 18.083], [-1.397, 10.422, 18.132], [-3.411, 6.415, 18.135], [-4.076, 11.762, 18.139], [-6.098, 7.757, 18.134], [1.28, 9.085, 18.138], [-0.737, 5.079, 18.131]]}, "structure_relaxed_in_r2scan": {"lattice_angstrom": [[4.013, 8.027, 0.0], [-8.027, 4.013, 0.0], [-3.208, 1.674, 35.695]], "species": ["C", "C", "C", "C", "C", "C", "Nb", "Nb", "Nb", "Nb", "Nb", "Nb", "Nb", "Nb", "Nb", "Nb", "Nb", "Nb", "C", "C", "C", "C", "C", "C", "Nb", "Nb", "Nb", "Nb", "Nb", "Nb", "C", "Ge", "Ge", "Ge", "Ge", "Ge", "Nb", "Ge", "Ge", "Ge", "Ge", "Ge", "Ge", "Ge", "Ge", "Ge", "Ge", "Ge", "Ge", "Ge", "Ge", "Ge", "Ge", "Ge", "Ge", "Ge", "Ge", "Ge", "Ge", "Ge", "Ge", "Ge", "Ge", "Ge", "Ge", "Ge", "Ge", "Ge", "Ge", "Ge", "Ge", "Ge", "Ge", "Ge", "Ge", "Ge", "Ge", "Ge", "Ge", "Ge", "Ge", "Ge", "Ge", "Ge", "Ge", "Ge", "Ge", "Ge", "Ge", "Ge", "Ge", "Ge", "Ge", "Ge", "Ge", "Ge", "Ge", "Ge", "Ge", "Ge", "Ge", "Ge", "Ge", "Ge", "Ge", "Ge", "Ge", "Ge", "Nb", "Ge", "Ge", "Ge", "Ge", "Ge", "Nb", "Nb", "C", "Nb", "Nb", "Nb", "Nb", "C", "C", "C", "C", "C", "C", "Nb", "Nb", "Nb", "Nb", "Nb", "Nb", "Nb", "Nb", "Nb", "Nb", "Nb", "Nb", "C", "C", "C", "C", "C", "C", "Nb", "Nb", "Nb", "Nb", "Nb", "Nb", "C", "C", "C", "C", "C", "C", "Nb", "Nb", "Nb", "Nb", "Nb", "Nb", "C", "C", "C", "C", "C", "C"], "cartesian_positions_angstrom": [[-0.569, 7.39, -16.015], [-5.277, 4.742, -16.034], [2.096, 6.071, -16.023], [-2.583, 3.384, -16.035], [0.079, 2.059, -16.02], [-3.248, 8.741, -16.011], [1.079, 4.058, -15.987], [-4.274, 6.733, -15.965], [3.109, 8.075, -15.985], [-2.239, 10.767, -15.988], [0.434, 9.392, -15.981], [-1.589, 5.398, -15.964], [-3.937, 4.054, -14.551], [0.766, 6.727, -14.513], [-6.617, 5.422, -14.512], [-1.253, 2.721, -14.507], [-1.922, 8.069, -14.481], [-4.577, 9.412, -14.455], [-3.572, 11.422, -14.365], [-0.273, 4.734, -14.384], [1.772, 8.724, -14.398], [-5.617, 7.44, -14.367], [-2.944, 6.075, -14.357], [-0.895, 10.049, -14.366], [3.131, 8.096, -12.915], [1.035, 4.11, -12.9], [-2.229, 10.674, -12.826], [-1.686, 5.358, -12.828], [-4.284, 6.811, -12.86], [0.47, 9.391, -12.868], [-3.177, 8.688, -12.738], [-3.936, 4.038, -11.916], [-6.815, 5.496, -11.763], [0.373, 6.829, -11.793], [-1.061, 2.656, -11.747], [-4.702, 9.578, -11.732], [-1.892, 8.048, -11.286], [-1.095, 10.337, -10.228], [-2.807, 5.805, -10.172], [1.786, 6.014, -9.879], [-2.536, 2.076, -9.823], [-5.383, 6.002, -9.801], [-2.041, 8.057, -8.638], [-2.122, 4.1, -8.457], [1.992, 8.059, -8.527], [-5.864, 3.964, -8.485], [-6.027, 7.999, -8.508], [-7.988, 4.023, -7.17], [-0.047, 7.988, -7.135], [-3.994, 8.08, -7.119], [-0.033, 4.001, -7.13], [-4.005, 4.018, -6.936], [-0.002, 9.982, -5.654], [-4.014, 6.078, -5.651], [-4.007, 10.065, -5.688], [-0.002, 1.997, -5.699], [-0.004, 6.006, -5.686], [2.007, 6.02, -4.257], [-2.007, 2.007, -4.257], [-2.007, 6.02, -4.257], [-2.007, 10.033, -4.257], [-6.02, 6.02, -4.257], [2.007, 8.027, -2.838], [-2.007, 4.013, -2.838], [-2.007, 8.027, -2.838], [-6.02, 4.013, -2.838], [-6.02, 8.027, -2.838], [-4.013, 8.027, -1.419], [0.0, 0.0, -1.419], [0.0, 4.013, -1.419], [0.0, 8.027, -1.419], [-4.013, 4.013, -1.419], [-4.013, 10.033, 0.0], [0.0, 2.007, 0.0], [0.0, 6.02, 0.0], [0.0, 10.033, 0.0], [-4.013, 6.02, 0.0], [-2.007, 6.02, 1.419], [-2.007, 10.033, 1.419], [-6.02, 6.02, 1.419], [2.007, 6.02, 1.419], [-2.007, 2.007, 1.419], [-2.007, 8.027, 2.838], [-6.02, 4.013, 2.838], [-6.02, 8.027, 2.838], [2.007, 8.027, 2.838], [-2.007, 4.013, 2.838], [0.0, 4.013, 4.257], [0.0, 8.027, 4.257], [-4.013, 4.013, 4.257], [-4.013, 8.027, 4.257], [0.0, 0.0, 4.257], [-0.054, 6.014, 5.715], [0.007, 10.018, 5.613], [-4.003, 5.994, 5.707], [-3.986, 10.052, 5.624], [0.05, 2.045, 5.758], [2.055, 5.951, 7.018], [-2.069, 2.165, 7.068], [-1.983, 10.018, 7.023], [-5.945, 6.046, 7.243], [-2.05, 5.931, 7.229], [1.915, 8.058, 8.194], [-2.748, 8.145, 8.45], [-5.512, 3.908, 8.514], [-5.373, 8.117, 8.582], [-2.981, 3.634, 8.927], [-0.274, 7.767, 9.201], [-1.969, 5.852, 9.949], [0.618, 4.223, 10.382], [-2.875, 11.124, 10.498], [2.868, 8.228, 10.466], [0.041, 9.727, 10.652], [-4.338, 6.843, 10.691], [-2.364, 8.532, 11.565], [-1.782, 3.135, 11.586], [-0.855, 5.108, 11.556], [-4.542, 4.384, 11.669], [-5.096, 9.67, 11.632], [0.207, 6.984, 11.692], [-7.165, 5.712, 11.672], [-3.136, 3.755, 13.124], [-1.11, 7.744, 13.136], [-3.769, 9.072, 13.132], [-0.457, 2.385, 13.121], [-5.812, 5.079, 13.178], [1.608, 6.356, 13.147], [0.542, 4.401, 13.219], [-2.128, 5.737, 13.235], [2.588, 8.37, 13.254], [-2.781, 11.083, 13.274], [-0.096, 9.747, 13.308], [-4.789, 7.074, 13.324], [-1.792, 3.034, 14.737], [-2.442, 8.41, 14.734], [-4.46, 4.401, 14.76], [-7.141, 5.731, 14.753], [-5.111, 9.738, 14.744], [0.25, 7.081, 14.763], [-0.79, 5.068, 14.768], [-4.122, 11.748, 14.784], [-1.453, 10.422, 14.799], [1.243, 9.067, 14.792], [-6.139, 7.735, 14.804], [-3.464, 6.416, 14.799], [-4.779, 7.075, 16.423], [-2.801, 11.078, 16.402], [0.56, 4.389, 16.401], [2.563, 8.414, 16.405], [-2.133, 5.759, 16.378], [-0.12, 9.738, 16.42], [-3.117, 3.728, 16.414], [-1.099, 7.734, 16.411], [-5.8, 5.071, 16.416], [-3.784, 9.073, 16.416], [-0.45, 2.394, 16.414], [1.567, 6.397, 16.42], [-7.129, 5.743, 18.049], [-5.116, 9.732, 18.065], [-1.777, 3.071, 18.052], [0.218, 7.063, 18.071], [-4.452, 4.403, 18.059], [-2.461, 8.408, 18.048], [-1.445, 10.412, 18.046], [-3.456, 6.405, 18.057], [-4.124, 11.75, 18.048], [-6.145, 7.75, 18.053], [1.234, 9.073, 18.046], [-0.782, 5.075, 18.042]]}}], "notes_on_the_results": {"notes": ["the relaxation of cell 1 stopped before it had settled, so those values aren't a fully relaxed interface's", "at hole barriers under 0.02 eV the Fermi level is inside r²SCAN's own valence band, whose holes may hold the barrier up", "the search could add or remove atoms at the chemical potentials given, as if from a reservoir, and the interface energy includes what that gained; had the two crystals been their only source, with pure elements left over, the same cells would give 1.81 J/m², or less if those elements reacted in turn"]}, "run_times": ["structure search with the learned potential PET-MAD, 5 runs (100 to 185 atoms): 367 to 546 s each on 16 vCPUs (Intel Xeon).", "r²SCAN relaxation in our DFT code, 3 runs (169 to 177 atoms): 307 to 1,489 s each on 16 vCPUs (AMD EPYC).", "r²SCAN single point in our DFT code (177 atoms): 745 s on 16 vCPUs (AMD EPYC).", "r²SCAN single point in our DFT code, 2 runs (169 to 171 atoms): 131 to 141 s each on 60 vCPUs (AMD EPYC, Intel Xeon)."]}